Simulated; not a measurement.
{"formula": "Rb2NaNpS4", "space_group": "P2/m", "property": "Mössbauer parameters", "of": {"nucleus": "237Np"}, "method": {"name": "r²SCAN+rVV10", "program": "dft", "known_error": "In our tests its isomer shifts missed 6 measured ones by 6 mm/s on average, of a range of 92."}, "notes": ["The parameters are for atoms at rest. They are calculated with harder PAW data than usual. Velocities are for the γ ray of 59.54 keV. The coupling is eQVzz, for the ground level's tabulated quadrupole moment Q of +3886 mb (Stone, IAEA, INDC(NDS)-0833, 2021).", "The isomer shift is against NpAl₂, from the density at the nucleus by a straight line that is fitted to the measured shifts of 6 sites. So few sites, of which only one is in a metal, make the known error itself unsure. The one of Np(VI) was missed by 16 mm/s when it was left out of the fit. We haven't compared this nucleus's calculated couplings with measured ones.", "Spin–orbit coupling is left out, which can move the gradients at and beside Np. In our tests it moved some heavy elements' by next to nothing, and Bi's in Bi₂Se₃ by over half.", "The gradients are those of the magnetic state, whose order, uneven filling of the orbitals or slight distortion can give a site a gradient or an asymmetry that the structure's symmetry forbids.", "The remaining notes are on the crystal's structure and ground state.", "A partly filled 5f shell has several states in r²SCAN, and a calculation can end in one that is up to 0.1 eV per atom above the lowest, with another gap and another ranking of the magnetic orders.", "The ground state's moments on neptunium are the spins alone, without the orbital moments that spin–orbit coupling brings. The real moments on neptunium, and their order, may be quite different, or they may vanish.", "r²SCAN puts the filled 5f levels of neptunium too high and the empty ones too low, so the real gap may be much wider than r²SCAN's.", "With spin–orbit coupling a gap in r²SCAN+rVV10 is usually too narrow, so it needn't be nearer the real one than the gap without.", "r²SCAN+rVV10 can choose the wrong magnetic order, or give one to a crystal that really has none."], "values": {"sites": {"Np": {"isomer_shift_mm_per_s": -18, "quadrupole_coupling_mm_per_s": null}}}, "structure": {"cell": {"a": 7.012, "b": 4.122, "c": 7.874, "beta": 107.24}, "sites": [["Rb", "1a", 0, 0, 0], ["Rb", "1e", 0.5, 0.5, 0], ["Na", "1f", 0, 0.5, 0.5], ["Np", "1g", 0.5, 0, 0.5], ["S", "2m", 0.2689, 0, 0.6905], ["S", "2n", 0.2876, 0.5, 0.3078]], "relaxed_in": "r²SCAN+rVV10", "starting_structure": "a calculated one from the Alexandria database"}, "ground_state": {"method": "r²SCAN+rVV10", "program": "dft", "energy_above_hull_meV_per_atom": 62, "magnetic_order": "antiferromagnetic"}, "notes_on_the_results": {"notes": ["At Np the calculation gives a quadrupole coupling eQVzz of +29.21 mm/s, from Vzz = +14.9 at 65° to its shortest bond (to S) and η = 0.64, with Vzz in 10²¹ V/m².", "No quadrupole coupling is given as a value, since the f shell may be partly filled, and this calculation can't be relied on for which of its orbitals are filled.", "No hyperfine field is given, since at Np it usually comes mostly from the 5f electrons' orbital moment, which needs spin–orbit coupling."]}, "run_times": {"this_property": ["r²SCAN+rVV10 single point with electric field gradients (16 atoms, 100 k-points, spin-polarised, 800 eV cutoff): 4.5 min on 16 vCPUs (Intel Xeon)."]}}